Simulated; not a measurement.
{"formula": "K2Pd(SO4)2", "space_group": "P-1", "property": "band gap", "method": {"name": "HSE06, without phonons or spin–orbit coupling, but for the values that name the coupling", "program": "dft", "known_error": "We have no test on such crystals, and in our tests on nine compounds of Pd, Pt or Ir without moments, none an oxide, fluoride or chloride, HSE06 missed the measured gap by 0.3 eV on average, either way."}, "notes": ["If this gap lies between the filled and the empty d levels of Pd, excitations within that shell can absorb light far below it.", "Coordinates of k are in the reciprocal axes of the conventional cell."], "structure": {"cell": {"a": 4.935, "b": 6.888, "c": 7.079, "alpha": 75.77, "beta": 83.42, "gamma": 68.19}, "sites": [["K", "2i", 0.3459, 0.3226, 0.2968], ["Pd", "1a", 0, 0, 0], ["S", "2i", 0.3942, 0.2599, 0.7961], ["O", "2i", 0.2124, 0.2058, 0.9745], ["O", "2i", 0.2461, 0.4787, 0.6887], ["O", "2i", 0.336, 0.7371, 0.122], ["O", "2i", 0.4669, 0.1025, 0.677]], "relaxed_in": "r²SCAN", "starting_structure": "a guess, made by putting other elements into another crystal's structure, and relaxing or resizing it with learned potentials"}, "values": {"band_gap_eV": 3.71, "gap_type": "indirect, but nearly direct", "valence_top_at": "zone-boundary point k = (0.5, 0, 0.5)", "conduction_bottom_at": "zone-boundary point k = (0.5, 0.5, 0.5)", "least_direct_gap_eV": 3.74, "least_direct_gap_at": "zone-boundary point k = (0.5, 0, 0.5)", "band_gap_with_spin_orbit_eV": 3.68}, "ground_state": {"method": "r²SCAN", "program": "dft", "energy_above_hull_meV_per_atom": 0, "band_gap_eV": 2.08, "magnetic_order": "none"}, "notes_on_the_results": {"notes": ["The gap with spin–orbit coupling is HSE06's, less the 0.03 eV that the coupling takes from the gap in r²SCAN on this structure."]}, "run_times": {"this_property": ["HSE06 single point with band energies (13 atoms, 48 k-points, bands at 5 k-points): 35 s on 16 vCPUs (Intel Xeon).", "r²SCAN+SOC single point with band energies (13 atoms, 48 k-points, with a search for the band edges over many further k-points): 12 s on 16 vCPUs (AMD EPYC).", "Together these used 13 vCPU-minutes.", "Of these, the runs added for a study of the band edges with spin–orbit coupling (methods run: r²SCAN+SOC) used 3.2 vCPU-minutes.", "A calculation may also rest on runs that weren't added for it."]}}